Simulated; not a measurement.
{"material": "amorphous SiO₂/largely crystalline HfO₂ with an oxide layer of 50% Ce and 50% Dy", "family": "dipole layers between amorphous silica and largely crystalline hafnia", "design": {"dopant": "Ce", "codopant": "Dy", "share": 50}, "added_cations_1e14_per_cm2": {"Ce": 3.63, "Dy": 3.63}, "method": "Learned potentials made this structure. NEP89 quenched the two films, and PET-MAD relaxed them, and then, with every mass set to 25 u, melted the middle of the stack at 5000 K, held it at 3200 K for 4.5 ps, cooled it to 1400 K in 9 ps and then to 100 K, and relaxed it. r²SCAN in our DFT code at 500 eV (PAW, Γ point, dipole correction) then relaxed it for up to 12 steps, towards 0.12 eV/Å. Atoms tagged 0 stayed where the potentials put them, and those tagged 2 moved as one body. The undoped stacks' and crystalline oxides' values were calculated beforehand in our DFT code, with the same PAW files. A threshold shift is the vacuum step of a blank, which is the same stack with a layer of HfO₂, less this stack's. The learned potential is poor for open 4f shells, so it melted Y in place of Dy, and only the DFT relaxation tells the two apart. There Dy is trivalent, with its 4f electrons held in the core, so their levels are left out of the gap.", "check_against_measurements": "This method missed its check: for six elements, differences between mean shifts were 0.32 V off, where 0.25 was allowed and predicting no change gives 0.44. That supports a large change's direction, and not its size. The other quantities are unchecked. No measured shift was compared for Ce. Measured with Dy alone, in other stacks: about −0.25 V from a 1 nm cap, of which an unknown share reached the interface (Van Elshocht et al., Journal of Vacuum Science and Technology B 27, 209, 2009).", "limits": "There is no silicon channel, gate metal or fixed charge, and the layer was put at the interface by hand. The potentials have no explicit long-range electrostatics. PET-MAD's energies favour large dipoles more than r²SCAN's do, so it probably exaggerates differences between layers. The slab's free faces can set its gap. The melt's height is fixed by an assumed volume for each oxide, which the added thickness mostly repeats.", "note": "This is one small glass. Its step scatters from glass to glass by 0.6 to 1.2 V, depending on the layer, so only the mean of many is a prediction. A state's shares are as our DFT code divides it among the atoms, and another division would give other shares.", "caution": "Some of these results are doubtful; see the notes after them.", "zero_of_the_shifts": "The blank only adds HfO₂ to HfO₂, which should shift nothing, yet its vacuum step lies 0.26 ± 0.05 V from that of the stack with no layer, for an unknown cause. So the zero of these shifts is unsure by about that much, and those from the blank were mostly more negative than the measured ones.", "threshold_shift_of_all_cells_V": {"mean": -0.493, "standard_error": 0.064, "cells": 121, "mean_from_the_stack_with_no_layer": -0.224}, "r2SCAN": {"vacuum_step_hafnia_less_silica_eV": -1.705, "slab_gap_eV": 1.384, "highest_filled_state_shares": {"Si": 0.02, "O": 0.95, "Hf": 0.0, "Dy": 0.02, "Ce": 0.01}, "lowest_empty_state_shares": {"Si": 0.0, "O": 0.05, "Hf": 0.0, "Dy": 0.0, "Ce": 0.94}, "threshold_shift_V": 0.744, "largest_force_left_eV_per_angstrom": 0.114, "dopants": {"Ce": {"effective_coordination_number": 5.42, "oxygen_bond_angstrom": 2.249, "share_of_its_oxygens_on_Si": 0.35, "share_of_its_oxygens_on_Hf": 0.5}, "Dy": {"effective_coordination_number": 4.84, "oxygen_bond_angstrom": 2.262, "share_of_its_oxygens_on_Si": 0.59, "share_of_its_oxygens_on_Hf": 0.24}}, "Si_O_Si_bridges": 42, "oxygens_on_one_Si": 12, "O_O_bonds": 0}, "structure_from_the_learned_potentials": {"cell_angstrom": [10.5, 10.5, 29.0], "elements": "Si O Si O O Si Si O Si O O O O Si O Si O O O O Si O Si O O Si Si Si O O O O Si O O Si O O O Si O O O Si O Si O O O O O O O Si Si O O O O O O O Si Si Si O Si O O Si O O Hf Hf Hf Hf Hf O O O Hf Hf O Hf Hf O O O O O O Hf O O O O O O Hf Hf O Hf O O O O O O Hf O O O Hf O Hf O Hf Hf O O O O O Hf O Hf O O O O O Hf Hf O Hf Hf O O O O O O O O O Dy O Ce O O O O O O O Dy Ce Ce Ce O O O Dy O O Dy", "tags": "1111001010010000000001011110000101010010101000101011001100011111111100112221222221112211211212121111121211121212221211212212121212211221211121221111111111111111111111", "positions_angstrom": [[7.243, 4.806, 8.971], [1.848, 2.106, 15.431], [3.004, 0.917, 10.643], [0.383, 8.174, 12.398], [0.617, 8.298, 5.623], [5.634, 7.336, 8.304], [5.74, 3.892, 11.475], [6.863, 6.361, 8.753], [9.652, 8.522, 11.458], [8.092, 10.269, 7.699], [0.619, 5.64, 5.759], [4.925, 8.016, 9.577], [3.835, 1.949, 5.133], [0.667, 4.243, 6.589], [4.625, 6.351, 7.478], [8.202, 0.136, 6.105], [4.425, 3.103, 7.374], [7.179, 9.641, 5.293], [0.771, 4.534, 8.187], [8.822, 2.155, 8.333], [4.677, 1.736, 8.213], [6.175, 4.042, 9.886], [8.435, 2.931, 6.967], [2.304, 8.639, 9.542], [2.674, 4.402, 16.477], [3.17, 5.782, 11.294], [6.397, 6.6, 16.258], [1.352, 7.004, 6.219], [7.817, 1.752, 5.982], [5.42, 7.312, 5.131], [9.778, 3.491, 6.267], [10.186, 9.2, 10.06], [3.579, 0.453, 5.776], [7.45, 1.126, 13.102], [2.006, 3.444, 6.156], [3.647, 8.511, 10.428], [9.753, 10.49, 5.624], [1.272, 7.04, 7.852], [3.418, 7.392, 11.584], [5.799, 8.831, 5.698], [3.931, 10.034, 11.002], [2.869, 7.014, 5.67], [0.633, 3.509, 13.716], [7.788, 0.97, 8.748], [6.238, 1.427, 8.537], [0.658, 9.84, 6.121], [8.624, 4.849, 9.814], [2.009, 0.063, 5.566], [0.27, 6.265, 10.099], [0.725, 9.852, 7.73], [7.967, 0.729, 10.344], [9.928, 1.312, 12.174], [3.978, 0.544, 7.354], [3.627, 3.347, 5.978], [9.397, 5.83, 10.823], [1.583, 0.528, 9.969], [5.976, 8.555, 7.291], [4.214, 4.76, 5.38], [7.401, 4.099, 7.49], [8.596, 9.545, 12.232], [8.68, 7.246, 11.137], [3.813, 1.816, 9.581], [0.641, 5.018, 13.104], [1.305, 5.858, 8.967], [8.472, 0.675, 11.899], [4.484, 4.946, 11.604], [1.042, 9.648, 9.301], [9.8, 5.114, 12.207], [4.566, 9.791, 5.215], [4.319, 6.324, 5.875], [0.666, 5.949, 14.45], [2.723, 5.63, 9.72], [6.866, 4.416, 22.337], [9.453, 2.662, 23.436], [4.203, 9.665, 23.428], [2.743, 4.495, 18.635], [9.455, 9.662, 23.433], [8.306, 0.916, 23.861], [5.457, 6.163, 21.852], [2.735, 6.164, 22.048], [1.619, 4.415, 22.339], [5.41, 9.845, 19.737], [4.155, 4.367, 20.127], [0.061, 2.621, 19.679], [9.452, 6.161, 23.435], [5.497, 4.418, 23.812], [6.643, 0.952, 20.199], [9.043, 6.276, 18.087], [0.246, 7.917, 23.802], [4.292, 3.169, 17.986], [6.804, 2.549, 18.154], [1.619, 7.916, 22.332], [9.047, 3.951, 15.688], [8.305, 4.415, 23.863], [10.392, 10.006, 14.558], [0.246, 4.411, 23.809], [9.228, 7.915, 19.976], [1.347, 0.856, 20.246], [2.298, 7.807, 18.259], [2.603, 0.686, 18.583], [4.152, 1.034, 19.8], [6.868, 7.91, 22.333], [1.687, 2.586, 18.348], [2.732, 2.667, 22.052], [6.718, 5.078, 15.822], [5.016, 7.218, 15.766], [1.198, 5.99, 18.161], [0.208, 2.657, 21.853], [5.416, 2.71, 19.677], [7.987, 6.161, 22.041], [6.39, 7.918, 20.101], [5.453, 2.673, 21.852], [6.869, 0.915, 22.334], [2.732, 9.666, 22.04], [10.382, 9.653, 19.731], [5.495, 0.917, 23.8], [8.068, 0.905, 18.045], [3.701, 2.629, 16.102], [8.306, 7.908, 23.861], [6.666, 4.466, 20.067], [7.982, 2.667, 22.047], [3.056, 7.919, 23.859], [7.973, 0.956, 16.084], [4.203, 2.667, 23.438], [1.316, 7.856, 20.137], [1.617, 0.915, 22.334], [3.792, 9.193, 18.685], [3.056, 0.914, 23.859], [9.128, 9.558, 18.016], [0.205, 9.666, 21.848], [5.497, 7.916, 23.804], [5.375, 6.022, 19.765], [7.892, 8.008, 18.364], [3.055, 4.418, 23.869], [4.204, 6.166, 23.437], [10.375, 6.121, 19.729], [5.455, 9.661, 21.845], [2.77, 1.486, 12.135], [2.37, 8.073, 16.298], [9.391, 4.336, 19.777], [0.212, 6.16, 21.855], [1.982, 5.29, 12.254], [0.246, 0.91, 23.807], [7.979, 9.662, 22.051], [6.865, 4.292, 12.564], [1.225, 8.235, 14.357], [9.36, 0.919, 19.778], [0.585, 4.016, 15.918], [9.49, 2.578, 17.894], [3.72, 6.396, 18.691], [5.801, 9.854, 14.509], [2.876, 9.851, 14.168], [5.086, 2.448, 14.709], [5.334, 2.37, 11.723], [6.398, 6.393, 17.966], [7.204, 3.32, 14.39], [8.068, 4.333, 17.855], [1.037, 1.122, 13.611], [4.258, 9.247, 15.791], [7.566, 7.79, 16.198], [1.271, 9.691, 18.252], [1.38, 4.42, 20.213], [4.916, 0.859, 13.068], [6.589, 9.754, 18.135], [3.686, 0.753, 16.857], [8.044, 9.86, 14.753]]}, "structure_after_r2SCAN": {"cell_angstrom": [10.5, 10.5, 29.0], "elements": "Si O Si O O Si Si O Si O O O O Si O Si O O O O Si O Si O O Si Si Si O O O O Si O O Si O O O Si O O O Si O Si O O O O O O O Si Si O O O O O O O Si Si Si O Si O O Si O O Hf Hf Hf Hf Hf O O O Hf Hf O Hf Hf O O O O O O Hf O O O O O O Hf Hf O Hf O O O O O O Hf O O O Hf O Hf O Hf Hf O O O O O Hf O Hf O O O O O Hf Hf O Hf Hf O O O O O O O O O Dy O Ce O O O O O O O Dy Ce Ce Ce O O O Dy O O Dy", "tags": "1111001010010000000001011110000101010010101000101011001100011111111100112221222221112211211212121111121211121212221211212212121212211221211121221111111111111111111111", "positions_angstrom": [[7.239, 4.808, 8.954], [1.865, 2.018, 15.314], [2.994, 0.902, 10.622], [0.396, 8.146, 12.311], [0.617, 8.298, 5.623], [5.634, 7.336, 8.304], [5.753, 3.884, 11.434], [6.863, 6.361, 8.753], [9.64, 8.481, 11.404], [8.092, 10.269, 7.699], [0.619, 5.64, 5.759], [4.917, 8.008, 9.576], [3.835, 1.949, 5.133], [0.667, 4.243, 6.589], [4.625, 6.351, 7.478], [8.202, 0.136, 6.105], [4.425, 3.103, 7.374], [7.179, 9.641, 5.293], [0.771, 4.534, 8.187], [8.822, 2.155, 8.333], [4.677, 1.736, 8.213], [6.162, 4.044, 9.849], [8.435, 2.931, 6.967], [2.281, 8.622, 9.552], [2.702, 4.324, 16.323], [3.178, 5.757, 11.268], [6.422, 6.496, 16.084], [1.352, 7.004, 6.219], [7.817, 1.752, 5.982], [5.42, 7.312, 5.131], [9.778, 3.491, 6.267], [10.15, 9.184, 10.017], [3.579, 0.453, 5.776], [7.432, 1.076, 13.049], [2.006, 3.444, 6.156], [3.633, 8.488, 10.421], [9.753, 10.49, 5.624], [1.272, 7.04, 7.852], [3.417, 7.366, 11.578], [5.799, 8.831, 5.698], [3.925, 10.02, 10.973], [2.869, 7.014, 5.67], [0.652, 3.429, 13.632], [7.788, 0.97, 8.748], [6.238, 1.427, 8.537], [0.658, 9.84, 6.121], [8.627, 4.819, 9.784], [2.009, 0.063, 5.566], [0.271, 6.255, 10.09], [0.725, 9.852, 7.73], [7.956, 0.685, 10.327], [9.908, 1.277, 12.146], [3.978, 0.544, 7.354], [3.627, 3.347, 5.978], [9.397, 5.793, 10.791], [1.557, 0.504, 9.997], [5.976, 8.555, 7.291], [4.214, 4.76, 5.38], [7.401, 4.099, 7.49], [8.593, 9.501, 12.2], [8.668, 7.205, 11.106], [3.79, 1.808, 9.567], [0.645, 4.945, 13.044], [1.309, 5.855, 8.957], [8.464, 0.63, 11.866], [4.486, 4.919, 11.586], [1.025, 9.634, 9.295], [9.8, 5.059, 12.164], [4.566, 9.791, 5.215], [4.319, 6.324, 5.875], [0.658, 5.869, 14.391], [2.734, 5.63, 9.696], [6.891, 4.325, 22.148], [9.479, 2.572, 23.246], [4.228, 9.574, 23.239], [2.784, 4.413, 18.478], [9.481, 9.572, 23.244], [8.332, 0.825, 23.672], [5.482, 6.073, 21.663], [2.761, 6.074, 21.859], [1.645, 4.325, 22.15], [5.446, 9.756, 19.546], [4.196, 4.276, 19.956], [0.096, 2.526, 19.494], [9.478, 6.071, 23.246], [5.522, 4.328, 23.622], [6.675, 0.858, 20.012], [9.079, 6.196, 17.909], [0.272, 7.827, 23.612], [4.324, 3.079, 17.819], [6.832, 2.457, 17.976], [1.645, 7.825, 22.142], [9.052, 3.861, 15.569], [8.331, 4.325, 23.674], [10.386, 9.917, 14.489], [0.272, 4.32, 23.62], [9.254, 7.837, 19.794], [1.381, 0.76, 20.054], [2.337, 7.714, 18.098], [2.635, 0.588, 18.392], [4.191, 0.942, 19.599], [6.894, 7.82, 22.144], [1.717, 2.502, 18.166], [2.758, 2.577, 21.862], [6.743, 4.965, 15.686], [5.044, 7.108, 15.59], [1.231, 5.893, 17.983], [0.234, 2.567, 21.664], [5.448, 2.613, 19.495], [8.012, 6.071, 21.852], [6.43, 7.831, 19.915], [5.479, 2.583, 21.663], [6.895, 0.825, 22.144], [2.758, 9.575, 21.851], [10.416, 9.566, 19.542], [5.521, 0.826, 23.611], [8.108, 0.826, 17.869], [3.729, 2.558, 15.952], [8.332, 7.818, 23.672], [6.705, 4.38, 19.868], [8.007, 2.576, 21.858], [3.082, 7.828, 23.669], [8.002, 0.903, 15.911], [4.229, 2.576, 23.249], [1.342, 7.768, 19.956], [1.642, 0.824, 22.145], [3.824, 9.104, 18.5], [3.081, 0.823, 23.67], [9.16, 9.473, 17.82], [0.23, 9.576, 21.658], [5.522, 7.825, 23.615], [5.413, 5.933, 19.589], [7.926, 7.928, 18.184], [3.081, 4.328, 23.679], [4.23, 6.075, 23.248], [10.402, 6.039, 19.543], [5.481, 9.57, 21.656], [2.808, 1.469, 12.121], [2.43, 7.967, 16.147], [9.43, 4.248, 19.583], [0.237, 6.07, 21.665], [1.985, 5.24, 12.207], [0.272, 0.82, 23.618], [8.004, 9.572, 21.862], [6.888, 4.286, 12.507], [1.184, 8.155, 14.287], [9.39, 0.825, 19.607], [0.603, 3.918, 15.828], [9.524, 2.486, 17.724], [3.752, 6.315, 18.543], [5.819, 9.744, 14.354], [2.816, 9.754, 14.035], [5.12, 2.356, 14.583], [5.382, 2.354, 11.658], [6.429, 6.304, 17.79], [7.239, 3.21, 14.273], [8.068, 4.256, 17.703], [1.062, 1.014, 13.527], [4.263, 9.144, 15.605], [7.588, 7.692, 16.018], [1.304, 9.596, 18.06], [1.412, 4.332, 20.03], [4.971, 0.804, 12.948], [6.621, 9.672, 17.943], [3.707, 0.668, 16.668], [8.049, 9.736, 14.658]]}, "notes_on_the_results": {"known_limit": "Where our DFT code holds a lanthanide's 4f shell in the core, it uses pslibrary's PAW files with an added f projector. That projector was set by agreement with VASP, so a repeat in VASP isn't wholly independent. "}, "run_times": ["melt and quench of 2 cells with the learned potential PET-MAD, 64 runs (166 atoms): 2,069 to 6,482 s each on 4 vCPUs (AMD EPYC, Intel Xeon).", "r²SCAN relaxation in our DFT code, 128 runs (166 atoms): 449 to 12,205 s each on 16 vCPUs (AMD EPYC, Intel Xeon).", "HSE06 single point in our DFT code, 3 runs (166 atoms): 586 to 864 s each on 16 vCPUs (AMD EPYC, Intel Xeon)."]}